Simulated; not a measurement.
{"property": "adsorption energy beyond DFT", "adsorbate": "N", "adsorbate_name": "nitrogen atom", "adsorbate_formula": "N", "surface": "bare Ir(111)", "series": ["Adsorption of single atoms on bare Ir(111), changing the element", "Adsorption of NHx on bare Ir(111), changing the number of H", "Adsorption of N on the close-packed faces of bare metals, changing the metal"], "definition": "The energy of the slab with one adsorbate, less those of the relaxed clean slab and the free adsorbate, so that a negative one means binding. It has no zero-point, thermal or spin–orbit term.", "slab": "The slab was cut from the bulk crystal, with 4 atomic layers. The lowest 2 are held at the bulk's places. Its cell has 64 Ir, and one adsorbate on one side, which is 0.98 per nm².", "structures": "A value beyond DFT is from single points on r²SCAN+rVV10's lattice and structures, and not at its own minimum. The structure with the adsorbate is the lowest found in which it stays whole, from poses that learned potentials proposed. It is bonded to 3 Ir of the surface, in a hollow with an atom of the next layer beneath it.", "methods": {"RPA": "Exact exchange and the RPA's correlation on PBEsol's orbitals, with PAW, cutoffs of 570 eV for the orbitals and 200 eV for the response, and the DFT code's own corrections for that cutoff and for the mesh. It takes the whole slab, without spin, in a cell 20 Å high, with a shifted 2×2 mesh, and the free adsorbate in a box, spin-polarised, with 3 unpaired electrons. The slab has Fermi–Dirac smearing of 0.1 eV.", "the functionals": "Plane-wave PAW DFT, with a dipole correction and Gaussian smearing of 0.2 eV, extrapolated to none. r²SCAN+rVV10 relaxed the slabs at a cutoff of 570 eV with a shifted 2×2 mesh, and their energies are single points with a shifted 3×3 mesh. rev-vdW-DF2, vdW-DF2 and RPBE each relaxed the lowest structure and its references again, with no search of its own (so a looser form may be lower in it) and with the slab scaled to its own lattice, at 510 eV (570 for vdW-DF2). The free adsorbate is in a box, at Γ with 0.01 eV of smearing. The DFT code's cutoffs are the middle of a smooth edge, and its single points have its search for lower electronic states. The slab's runs have no spin, and that with the adsorbate was tested for a magnetic state."}, "known_errors": {"beyond DFT": "Against 14 measured energies of H, O, I, CH₃, CO and NO on late transition metals, RPA erred by 0.12 eV (6%) on average, which met our marks; r²SCAN+rVV10 erred by 0.54 eV (27%) in the same cases. In tests of convergence alone, a finer mesh or a higher response cutoff moved the RPA by 0.01 eV (1%) on average.", "the functionals": "Against 21 measured energies of atoms, CH₃, CO and NO on late transition metals, most at a higher coverage than ours, r²SCAN+rVV10 failed our check. It missed them by 0.55 eV on average (23% of their mean), always binding too strongly, and changes between like cases by 0.14 eV (38%). The other methods' errors in the energies were 20% in rev-vdW-DF2, 8% in vdW-DF2 and 8% in RPBE. For CO and NO alone r²SCAN+rVV10's error was 51%, and it put CO on another site on 4 of 5 metals where it is measured on top. Against the RPA on its own structures, on Cu, Ru, Mo and TiN, r²SCAN+rVV10 bound molecules more strongly by 0.42 eV on average (44%, in 38 cases), and atoms and radicals by 0.45 eV (12%, in 17). rev-vdW-DF2 did so by 21% and 13%. In 70 random cases, two searches that were at least as thorough as this one differed by over 0.05 eV in five (by up to 1.2 eV, or about 50%), and in a sixth only one of them found a minimum with the molecule whole. So a lower structure is missed in a few per cent or more. In 25 cases, 1.3 to 2 times the area moved the energy by 0.02 eV on average (1%), and 0.19 at most. On ten metallic faces two more held layers moved CO's and O's energies by 0.06 eV on average (2%), and by 0.13 at most. "}, "adsorption_energy_eV": {"RPA": -4.65, "r²SCAN+rVV10": -5.07, "rev-vdW-DF2": -5.37, "vdW-DF2": -4.93, "RPBE": -4.92}, "agreement": "All the methods agree on the sign.", "structure": {"about": "In Å, from the slab's nearest atom, with z along the outward normal.", "cell_ang": [[10.844, 0.0, 0.0], [-5.422, 9.391, 0.0], [0.0, 0.0, 24.0]], "adsorbate": ["N 0.00 -1.63 1.04"], "nearest_atoms_of_the_slab": ["Ir 0.00 0.00 0.00", "Ir -1.42 -2.45 0.00", "Ir 1.41 -2.45 0.00", "Ir 0.00 -1.63 -2.29", "Ir 2.76 -0.04 -0.08", "Ir 0.00 -4.82 -0.08", "Ir -2.77 -0.04 -0.08", "Ir -1.35 0.70 -2.24", "Ir -2.70 -1.63 -2.24", "Ir 1.35 0.70 -2.24"]}, "run_times": ["the RPA on PBEsol's orbitals, in the DFT code, 2 runs (64 to 65 atoms): 127 to 128 s each on one H200.", "the RPA on PBEsol's orbitals, for the free adsorbate, in the DFT code (1 atoms): 12 s on one H200."]}